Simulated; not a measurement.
{"formula": "BaAgIrF6", "space_group": "P312", "property": "a calculation that gave no result", "of": {"calculation": "band gap's change with temperature"}, "method": {"name": "the non-adiabatic theory of Allen, Heine and Cardona, with r²SCAN's electrons and harmonic phonons from displaced atoms in a supercell", "program": "VASP 6.6.1, and our DFT code for the ground state and the response to a field"}, "notes": ["The remaining notes are on the crystal's structure and ground state.", "r²SCAN puts Cu's and Ag's filled d levels too high, so such a compound's gap is typically 1 to 2 eV too narrow, and can close.", "With spin–orbit coupling a gap in r²SCAN is usually too narrow, so it needn't be nearer the real one than the gap without."], "structure": {"cell": {"a": 5.931, "c": 5.243}, "sites": [["Ag", "1a", 0, 0, 0], ["Ba", "1d", "1/3", "2/3", 0.5], ["Ir", "1e", "2/3", "1/3", 0], ["F", "6l", 0.3855, 0.0511, 0.785]], "relaxed_in": "r²SCAN", "starting_structure": "a calculated one from the Alexandria database"}, "ground_state": {"method": "r²SCAN", "program": "our DFT code", "energy_above_hull_meV_per_atom": 99, "magnetic_order": "none"}, "notes_on_the_results": {"notes": ["In r²SCAN it has an imaginary phonon, of 5i meV, away from Γ, so there are no harmonic vibrations to average over. So soft a mode depends on the functional and the meshes, and needn't mean that the crystal distorts. That phonon's wave vector is (0.333, 0.333, 0), in the reciprocal axes of the cell that is given."]}, "run_times": {"this_calculation": ["Our DFT code, r²SCAN single point (9 atoms, 5×5×5 k-mesh): 10 s on 4 vCPUs (AMD EPYC).", "Our DFT code, r²SCAN DFPT permittivity and Born charges with their ground state (9 atoms, 5×5×5 k-mesh, further k-points of its own for the field's response): 10 s on 16 vCPUs (AMD EPYC).", "The learned potential PET-OMAD, relaxation, and quasi-harmonic phonons in supercells (9-atom unit cell): 2.0 min on 4 vCPUs (Intel Xeon)."]}}